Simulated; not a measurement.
{"formula": "NbFe9Al2", "space_group": "P4/mmm", "property": "orbital make-up of the electronic states", "method": {"name": "r²SCAN, with Löwdin's projections of the states", "program": "our DFT code", "known_error": "In our tests on 61 crystals, our DFT code and VASP agreed within 0.05 eV on a centre and 1 point on a share nine times in ten, but another choice of orbitals often changes a share by 10 to 60% of itself, and typically moves a centre by 0.1 eV, or by 0.3 for an early metal's d and 0.7 for a metal's p."}, "notes": ["Our DFT code projects the states on free atoms' orbitals, made orthogonal by Löwdin's method, and our own script averages over energy, so counts and shares are approximate.", "A shell's centre is the mean energy of the middle 80% of its filled states, over all its element's atoms, and its marks are the means around their 10% and 90% points. Its count includes its share of the bonds, so a formally empty shell has one too.", "Energies are from the Fermi level, and states are counted down to −12 eV, or −17 for Nb 4d and Al 3p. A shell may have gaps between its marks, so its centre is a mean and needn't be a level. Weight in a distant band can pull a mark far out, and the centre too.", "Densities of states are of both spins, and are converged to about 5%, except beside narrow peaks and in dips. Those at the Fermi level are averaged over about 0.1 eV, so beside a steep edge they take in its tail.", "The rest of the states lies in shells that aren't named, such as most elements' outer s, or in no orbital, as between the atoms. Most metals' empty p shells aren't projected on, so their neighbours' counts and shares take in part of that weight.", "The remaining notes are on the crystal's structure and ground state.", "r²SCAN puts the magnetic metals Cr, Fe and Co too low in energy beside many of their compounds, so one that has been made can seem unstable, most of all where that element is among its competing phases.", "r²SCAN can give a metal moments that are too large, or that the real one lacks, and can choose the wrong order."], "structure": {"cell": {"a": 3.596, "c": 11.474}, "sites": [["Nb", "1a", 0, 0, 0], ["Fe", "1c", 0.5, 0.5, 0], ["Fe", "2e", 0, 0.5, 0.5], ["Fe", "2h", 0.5, 0.5, 0.3407], ["Fe", "4i", 0, 0.5, 0.1786], ["Al", "2g", 0, 0, 0.339]], "relaxed_in": "r²SCAN", "starting_structure": "a guess, made by putting other elements into another crystal's structure, and relaxing or resizing it with learned potentials"}, "values": {"filled_shells": {"Nb 4d": {"electrons_per_atom": 4.4, "centre_eV": -3.23, "lower_mark_eV": -5.0, "upper_mark_eV": -1.2}, "Fe 3d": {"electrons_per_atom": 6.8, "centre_eV": -2.71, "lower_mark_eV": -4.6, "upper_mark_eV": -0.9}, "Al 3p": {"electrons_per_atom": 2.6, "centre_eV": -4.06, "lower_mark_eV": -7.0, "upper_mark_eV": -1.3}}, "states_at_the_fermi_level_per_eV_per_atom": 0.4, "mean_states_per_eV_per_atom_in_ranges_from_the_fermi_level": {"−1.5 to 0 eV": 0.83, "−0.3 to 0 eV": 0.43, "0 to 0.3 eV": 0.55, "0 to 1.5 eV": 0.96}, "shares_at_the_fermi_level_percent": {"Fe 3d": 71, "Al 3p": 12, "Nb 4d": 7, "the rest": 10}, "states_at_the_fermi_level_per_eV_per_atom_of_its_element": {"Nb 4d": 0.34, "Fe 3d": 0.38, "Al 3p": 0.28}}, "ground_state": {"method": "r²SCAN", "program": "our DFT code", "energy_above_hull_meV_per_atom": 93, "magnetic_order": "ferrimagnetic"}, "notes_on_the_results": {"notes": ["Within 1.5 eV of the Fermi level the density of states, per eV and atom and averaged over about 0.1 eV, is highest (1.30) at −1.20 eV. Within 1.5 eV of the Fermi level it is lowest (0.40) at the Fermi level."]}, "run_times": {"this_property": ["Our DFT code, r²SCAN single point with density of states (12 atoms, 300 k-points, 1,944-point k-mesh for the density of states, spin-polarised): 66 s on 16 vCPUs (Intel Xeon)."]}}